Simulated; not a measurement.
{"formula": "LiH4IO6·H2O", "space_group": "P-1", "property": "Seebeck coefficient against doping and temperature", "of": {"carriers": "holes"}, "method": {"name": "Boltzmann equation at a constant relaxation time, on HSE06's bands with spin–orbit coupling, as our own script fitted them to its levels and r²SCAN's", "program": "The DFT code and BoltzTraP2 26.3.1", "known_error": "In our only tests with gaps over 1 eV in r²SCAN, on three oxides and TiCoSb, whose gaps reach 2.2 eV, it fell short of all 14 measured coefficients, typically by a third. Our checks add no k-points between the lines that a note describes, so a value can occasionally be off by several times what they show, above all where many bands cross near an edge, as in a supercell."}, "notes": ["Each mass is that of one parabolic band with as many holes and the same conductivity or Seebeck coefficient.", "The values without an axis are for grains of all orientations side by side. In so low a symmetry the axes are the conductivity's principal ones, which are found anew at each doping and temperature.", "While one sign of carrier conducts, the coefficient depends on how the relaxation time changes with energy, and not on its length. The second set of values has scattering in proportion to the density of states, which in doped crystals missed measurements by more, nearly always falling short, and sometimes had the wrong sign.", "Doping only moves the Fermi level in the static crystal's bands, which is crude at 10²¹ per cm³. Phonon drag and polarons are left out, and whether the crystal can be so doped or so heated isn't calculated.", "The remaining notes are on the crystal's structure and ground state.", "The gap in r²SCAN+rVV10 is typically 20 to 30% too narrow, by our tests."], "caution": "Some of these results are doubtful; see the notes after them.", "values": {"net_doping_per_cm3": [1e+18, 1e+19, 1e+20, 1e+21], "seebeck_coefficient_microvolt_per_K": {"300 K": [682, 484, 288, 110], "600 K": [757, 559, 361, 168], "900 K": [801, 602, 404, 208]}, "seebeck_coefficient_with_scattering_by_density_of_states_microvolt_per_K": {"300 K": [624, 426, 233, 72], "600 K": [710, 511, 314, 123], "900 K": [756, 558, 360, 164]}, "seebeck_coefficient_by_axis_microvolt_per_K": {"best conducting": {"300 K": [688, 490, 294, 112], "600 K": [756, 557, 359, 163], "900 K": [792, 594, 395, 198]}, "second": {"300 K": [667, 469, 281, 115], "600 K": [772, 573, 376, 185], "900 K": [821, 622, 424, 230]}, "third": {"300 K": [656, 457, 254, 73], "600 K": [751, 553, 357, 185], "900 K": [836, 638, 441, 257]}}, "conductivity_over_relaxation_time_1e18_per_ohm_m_s": {"300 K": [0.0073, 0.073, 0.72, 6.1], "600 K": [0.0051, 0.051, 0.5, 4.4], "900 K": [0.0035, 0.035, 0.35, 3.1]}, "conductivity_over_relaxation_time_by_axis_1e18_per_ohm_m_s": {"best conducting": {"300 K": [0.017, 0.16, 1.6, 14], "600 K": [0.012, 0.12, 1.2, 10], "900 K": [0.0079, 0.079, 0.78, 7.0]}, "second": {"300 K": [0.003, 0.03, 0.29, 2.5], "600 K": [0.0021, 0.021, 0.21, 1.9], "900 K": [0.0016, 0.016, 0.16, 1.5]}, "third": {"300 K": [0.0024, 0.024, 0.23, 1.3], "600 K": [0.0013, 0.013, 0.13, 1.0], "900 K": [0.001, 0.01, 0.099, 0.9]}}, "fermi_level_below_the_valence_band_top_eV": {"300 K": [-0.14, -0.08, -0.02, 0.06], "600 K": [-0.35, -0.23, -0.11, 0.03], "900 K": [-0.58, -0.4, -0.22, -0.03]}, "conductivity_mass_in_electron_masses": {"300 K": [3.9, 3.9, 3.9, 4.6], "600 K": [5.6, 5.6, 5.7, 6.5], "900 K": [8.0, 8.0, 8.1, 9.0]}, "seebeck_mass_in_electron_masses": {"300 K": [4.3, 4.3, 4.3, 4.0], "600 K": [3.9, 3.9, 3.8, 3.6], "900 K": [3.6, 3.6, 3.6, 3.4]}, "highest_power_factor_over_relaxation_time_1e10_W_per_m_K2_s": {"300 K": 8.5, "600 K": 12, "900 K": 14}, "doping_at_that_power_factor_per_cm3": {"300 K": 5e+20, "600 K": 8e+20, "900 K": 1e+21}, "seebeck_coefficient_at_that_power_factor_microvolt_per_K": {"300 K": 166, "600 K": 187, "900 K": 208}, "gap_of_these_bands_eV": 4.71}, "structure": {"cell": {"a": 5.538, "b": 5.683, "c": 9.536, "alpha": 101.06, "beta": 95.65, "gamma": 114.56}, "sites": [["Li", "2i", 0.2512, 0.2321, 0.0107], ["H", "2i", 0.139, 0.9168, 0.4171], ["H", "2i", 0.1777, 0.8604, 0.1464], ["H", "2i", 0.2164, 0.7633, -0.0109], ["H", "2i", 0.2014, 0.5445, 0.2832], ["H", "2i", 0.3136, 0.9514, 0.7348], ["H", "2i", 0.4466, 0.704, 0.5609], ["I", "2i", 0.3314, 0.3879, 0.7143], ["O", "2i", 0.0611, 0.7693, 0.3251], ["O", "2i", 0.1484, 0.8754, 0.0473], ["O", "2i", 0.2786, 0.428, 0.2372], ["O", "2i", 0.3229, 0.1099, 0.8043], ["O", "2i", 0.3356, 0.5634, 0.8934], ["O", "2i", 0.335, 0.1959, 0.5393], ["O", "2i", 0.3259, 0.6719, 0.6344]], "relaxed_in": "r²SCAN+rVV10", "starting_structure": "a measured one from the Crystallography Open Database"}, "ground_state": {"method": "r²SCAN+rVV10", "program": "dft", "energy_above_hull_meV_per_atom": 20, "magnetic_order": "none"}, "notes_on_the_results": {"notes": ["The bands are r²SCAN's, corrected by a fit to HSE06's own levels at 40 k-points. Near the edges the fit misses a point that is left out of it by about 4 meV, on average.", "The bands have a gap of 4.71 eV, against a gap of 3.42 eV in r²SCAN with spin–orbit coupling.", "Within 0.3 eV of their top, the valence bands have maxima at Γ (one valley), at a point near k = (−0.42, 0.42, 0.23) (2 valleys, 0.15 eV lower) and at a point near k = (0.54, −0.42, 0.25) (2 valleys, 0.29 eV lower). Here k is in the reciprocal axes of the conventional cell. Valleys with a barrier of under 15 meV between them count as one. Where two bands cross, the interpolation can make the crossing look like a valley.", "The sums count the calculated bands' states within 1.2 eV of the band edges, with BoltzTraP2's limit on the Fermi function's argument (fd._FD_XMAX) set to 60. For the second set, our script finds the mean squared velocity at each energy in bins of 0.005 meV, on up to eight randomly shifted k-meshes.", "BoltzTraP2 interpolated the bands from 530 k-points that symmetry leaves distinct, and misses further points near the edges by about 1 meV. The crystal's lattice planes lie up to 9.2 Å apart, so each k-point near a band edge was put on a line of 16 across the zone, at right angles to those planes. As a check, the sums were repeated with lines of half as many, and with a Fourier series that is smoother from one line to the next, each time with other random shifts. That changes the given tables of Seebeck coefficients and conductivities by 4% or less, with a coefficient's size taken as at least 86 μV/K and at most 500.", "The highest power factor is sought among the dopings of 10¹⁷ to 10²¹ per cm³ that give the coefficient the carriers' own sign, and leave the Fermi level within 0.5 eV of the gap. At 900 K it is still rising at one of those limits."]}, "run_times": {"this_property": ["r²SCAN single point, 2 runs (30 atoms): 9 s (48 k-points) and 14 s (168 k-points) on 16 vCPUs (AMD EPYC).", "r²SCAN single point with band energies, 2 runs (30 atoms, 48 k-points): 7 s (bands at 7 k-points) and 14 s (bands at 144 k-points) on 16 vCPUs (AMD EPYC).", "r²SCAN+SOC single point with band energies, 4 runs (30 atoms, 48 k-points): from 15 s (bands at 4 k-points) to 73 s (bands at 86 k-points) on 16 vCPUs, summing to 2.5 min.", "Gaussian-process model of a hybrid's correction to the bands, 3 runs: 2 s each on 4 vCPUs, summing to 6 s.", "HSE06+SOC single point with band energies, 2 runs (30 atoms, 18 k-points, light settings): 1.8 min (bands at 12 k-points) and 2.0 min (bands at 18 k-points) on 16 vCPUs.", "r²SCAN+SOC single point with band energies, 4 runs (30 atoms, 48 k-points): from 45 s (bands at 98 k-points) to 4.3 min (bands at 97 k-points) on 16 vCPUs (Intel Xeon), summing to 8.1 min.", "BoltzTraP2, band interpolation and Boltzmann transport, 3 runs (30 atoms, 14 bands): from 19 s (266 irreducible k-points) to 31 s (530 irreducible k-points) on 4 vCPUs (AMD EPYC), summing to 74 s.", "BoltzTraP2, band interpolation and search for valleys (30 atoms, 14 bands, 146 irreducible k-points): 4 s on 4 vCPUs (AMD EPYC).", "Together these used 4.1 vCPU-hours."]}}